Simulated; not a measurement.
{"material": "amorphous Si₀.₆Ge₀.₄O₂ on monolayer MoS₂", "family": "amorphous insulators on monolayer channels", "design": {"channel": "MoS2", "host": "Si", "guest": "Ge", "share": 0.4, "nitrogen": 0}, "what": "one periodic stack of amorphous Si₀.₆Ge₀.₄O₂ and monolayer MoS₂, with two interfaces", "formula": "Mo12Ge17H8O88S24Si25", "method": "A stack is periodic, with one perfect trigonal prismatic sheet of 12 formula units between the two faces of a film of the insulator. The film was melted and quenched alone by the learned potential PET-MAD, with every mass set to 25 u, and four hydrogens on each face, which extra anions balance (two H₂O in an oxide). Restraints kept it within 21 Å, the anions apart, and each hydrogen on an anion near its face. That potential, with D3's dispersion, laid the sheet on the film and set the stack's height. Then r²SCAN+rVV10 relaxed its atoms for up to about eight steps at Γ, and r²SCAN at one other k-point lined up the sheet and the film's middle by the potentials at their atoms. The insulator's edges are medians over 6 cells of the glass alone, which PET-MAD quenched and r²SCAN relaxed. They are from PBE0 with 1/ε∞ of exact exchange, in one snapshot of PET-MAD's zero-point and 300 K vibrations. The sheet is cut from the 2H crystal, as r²SCAN+rVV10 relaxes that. Its edges are the free sheet's in HSE06, each moved as spin–orbit coupling moves r²SCAN's. The code is our DFT code, but for the crystal, the spin–orbit shifts and the glass's ε∞, which are VASP's.", "check_against_measurements": {"summary": "This method failed its check, against 20 barriers for holes by photoemission on MoS₂ and WS₂ of one or more layers. A change of insulator was 1.31 eV off (root mean square), where 0.5 was allowed and predicting no change gives 1.28. The values were 1.0 eV off, and the worst, one each of TiO₂ and ZnO, 2.5 eV. Three changes of channel on silica were 0.95 eV off, against 0.57. Six conduction edges by internal photoemission were from 0.4 eV too low to 1.4 eV too high. These figures are from before hydrogen was tethered to the anions in the melt. The channel's gap, which the barrier for electrons subtracts, is unchecked, as are the density, the permittivity and the bonds.", "properties": {}}, "caveats": ["The barriers rest on the dipoles of the film's faces, which the potential and the assumed amount of hydrogen set, and the standard errors leave that out. The potential feels no long-range field, and nothing keeps a film unpolarised. So a stack's barriers are for the film's middle, between faces whose own can differ by 2 eV. An insulator that is grown on a sheet may meet it quite differently, and its screening of the sheet's gap isn't included.", "A stack has a gap if r²SCAN gives it over 0.3 eV at its one k-point. The others are averaged in, and the mean is unsound if they are the majority.", "By our own rule, a cell is partly crystallised if its cations' strongest Bragg peak is over half a perfect crystal's. Glassy ones have 0.15 to 0.4 of it, and some lie between.", "The hybrid's gaps of these glasses can miss those of real films by about 2 eV either way. Silica's is 9.9 eV against a measured 8.9 (Afanas'ev and Stesmans, 2000).", "The quick quench leaves defects in some films, such as molecules of water, or silicon with under four anions."], "against_photoemission": "This very pair wasn't compared. In the check's SiO₂ on monolayer MoS₂, the insulator's conduction edge over the channel's valence edge is 1.41 eV above one group's measured value. In the check's SiO₂ on multilayer MoS₂, the insulator's conduction edge over the channel's valence edge is 0.97 eV above one group's measured value. This design may miss by another amount.", "this_stack": {"electron_barrier_ev": 3.867, "hole_barrier_ev": 2.587, "r2scan_gap_at_one_k_point_ev": 0.016}, "mean_of_all_stacks": {"electron_barrier_ev": 2.723, "hole_barrier_ev": 3.731, "percent_with_a_gap": 62.5}, "partly_crystallised": false, "strongest_bragg_peak_of_the_cations": 0.186, "closest_pair_across_without_hydrogen": {"atoms": "S–O", "angstrom": 2.95}, "hydrogens_on_no_anion": 0, "oxygens_with_two_or_more_hydrogens": 0, "silicons_with_under_four_anions": 0, "quench_ps": 14.7, "structure_from_learned_potential": {"lattice_angstrom": [[11.0, 0.0, 0.0], [-5.5, 9.526, 0.0], [0.0, 0.0, 28.133]], "sites_fractional": [["Mo", 0.1583, 0.6597, 0.0461], ["S", 0.8279, 0.3287, 0.9933], ["S", 0.8268, 0.329, 0.1022], ["Mo", 0.3253, 0.9941, 0.0467], ["S", 0.9915, 0.6602, 0.9907], ["S", 0.9903, 0.6591, 0.1007], ["Mo", 0.1587, 0.1611, 0.0463], ["S", 0.8244, 0.8274, 0.9911], ["S", 0.8249, 0.8263, 0.1016], ["Mo", 0.3256, 0.4936, 0.0461], ["S", 0.9917, 0.1605, 0.9915], ["S", 0.993, 0.1607, 0.102], ["Mo", 0.4926, 0.8269, 0.0466], ["S", 0.1588, 0.4934, 0.9908], ["S", 0.1596, 0.4944, 0.1016], ["Mo", 0.4919, 0.3272, 0.0465], ["S", 0.1591, 0.9944, 0.9912], ["S", 0.1578, 0.9942, 0.1015], ["Mo", 0.6582, 0.6599, 0.0462], ["S", 0.3258, 0.327, 0.9909], ["S", 0.3251, 0.3273, 0.1016], ["Mo", 0.8261, 0.994, 0.0469], ["S", 0.4924, 0.6611, 0.9907], ["S", 0.4921, 0.6602, 0.1016], ["Mo", 0.6589, 0.1606, 0.0474], ["S", 0.3266, 0.828, 0.9912], ["S", 0.3249, 0.8269, 0.1016], ["Mo", 0.8244, 0.4944, 0.0463], ["S", 0.4923, 0.1605, 0.992], ["S", 0.4914, 0.1611, 0.1023], ["Mo", 0.9911, 0.8265, 0.0461], ["S", 0.6578, 0.4933, 0.991], ["S", 0.6581, 0.4943, 0.1016], ["Mo", 0.994, 0.3274, 0.047], ["S", 0.6604, 0.995, 0.9924], ["S", 0.6591, 0.9934, 0.1024], ["Si", 0.1981, 0.7655, 0.5785], ["O", 0.9466, 0.9773, 0.3535], ["O", 0.4484, 0.7262, 0.259], ["Si", 0.663, 0.6405, 0.407], ["O", 0.6702, 0.9172, 0.3358], ["O", 0.298, 0.3326, 0.4684], ["O", 0.6416, 0.2278, 0.4727], ["O", 0.9661, 0.2323, 0.7061], ["Ge", 0.2919, 0.469, 0.8029], ["Ge", 0.7818, 0.3394, 0.5092], ["O", 0.1915, 0.8011, 0.524], ["O", 0.5066, 0.2465, 0.8515], ["Ge", 0.2428, 0.0665, 0.3249], ["Si", 0.7397, 0.0292, 0.2931], ["O", 0.0182, 0.2685, 0.3667], ["O", 0.3897, 0.8463, 0.8104], ["O", 0.8655, 0.0129, 0.2696], ["Si", 0.9628, 0.3363, 0.6667], ["Si", 0.889, 0.6434, 0.4775], ["O", 0.0771, 0.7793, 0.6073], ["Si", 0.5403, 0.7456, 0.5324], ["Ge", 0.6572, 0.1724, 0.4167], ["Si", 0.1242, 0.5879, 0.318], ["O", 0.2109, 0.9247, 0.359], ["O", 0.2783, 0.5843, 0.6673], ["O", 0.3986, 0.2421, 0.5853], ["O", 0.2079, 0.6069, 0.757], ["O", 0.6159, 0.9967, 0.2549], ["O", 0.8611, 0.2515, 0.5351], ["O", 0.4134, 0.5439, 0.7553], ["O", 0.4049, 0.1669, 0.2954], ["O", 0.2883, 0.5914, 0.8404], ["O", 0.1896, 0.6118, 0.5825], ["O", 0.4388, 0.5993, 0.506], ["Si", 0.6414, 0.2242, 0.8527], ["O", 0.8132, 0.2751, 0.6405], ["O", 0.2272, 0.191, 0.3603], ["O", 0.7964, 0.1878, 0.3112], ["O", 0.8684, 0.9831, 0.8702], ["O", 0.9679, 0.4562, 0.3243], ["O", 0.7862, 0.7559, 0.6138], ["O", 0.8784, 0.8333, 0.7983], ["Si", 0.7188, 0.6116, 0.645], ["Si", 0.3083, 0.5785, 0.2464], ["O", 0.6019, 0.493, 0.6112], ["O", 0.0285, 0.7781, 0.4576], ["O", 0.6972, 0.3434, 0.5615], ["Si", 0.4451, 0.4717, 0.478], ["O", 0.1104, 0.015, 0.2803], ["O", 0.5349, 0.8977, 0.8898], ["Si", 0.9092, 0.4709, 0.8077], ["Ge", 0.0582, 0.1383, 0.3814], ["O", 0.5102, 0.7603, 0.5898], ["Ge", 0.1697, 0.164, 0.4843], ["O", 0.7036, 0.7901, 0.5277], ["O", 0.8691, 0.072, 0.6029], ["Si", 0.2226, 0.5101, 0.6154], ["O", 0.2162, 0.5224, 0.2946], ["O", 0.1157, 0.2078, 0.5366], ["Ge", 0.2163, 0.6954, 0.8117], ["O", 0.1406, 0.3235, 0.78], ["O", 0.6805, 0.794, 0.4147], ["O", 0.0471, 0.5677, 0.8391], ["Si", 0.8279, 0.7872, 0.5579], ["O", 0.4522, 0.807, 0.3958], ["O", 0.9141, 0.3455, 0.7786], ["O", 0.0365, 0.1093, 0.442], ["O", 0.1828, 0.6672, 0.3671], ["O", 0.8791, 0.5784, 0.7753], ["O", 0.6569, 0.8773, 0.8104], ["O", 0.9754, 0.9322, 0.5549], ["O", 0.5093, 0.5244, 0.4259], ["O", 0.376, 0.335, 0.683], ["Ge", 0.5126, 0.3934, 0.825], ["O", 0.7724, 0.6192, 0.4387], ["O", 0.6114, 0.0552, 0.593], ["O", 0.2233, 0.0399, 0.4874], ["O", 0.3442, 0.4649, 0.2239], ["O", 0.3497, 0.3738, 0.8379], ["O", 0.6358, 0.553, 0.8509], ["O", 0.0913, 0.7755, 0.1924], ["O", 0.117, 0.6926, 0.2779], ["O", 0.9857, 0.824, 0.7124], ["Si", 0.4564, 0.8774, 0.2683], ["O", 0.8504, 0.5892, 0.6575], ["O", 0.6941, 0.0364, 0.419], ["Si", 0.4963, 0.901, 0.5767], ["Ge", 0.0274, 0.0924, 0.5829], ["Si", 0.8998, 0.3044, 0.3492], ["O", 0.1747, 0.7511, 0.6891], ["Ge", 0.5598, 0.3759, 0.5649], ["Ge", 0.3122, 0.2975, 0.6252], ["Si", 0.5451, 0.9215, 0.8321], ["O", 0.5485, 0.4366, 0.5092], ["O", 0.1425, 0.8132, 0.797], ["Ge", 0.491, 0.4687, 0.7219], ["O", 0.8692, 0.7773, 0.2843], ["Ge", 0.3166, 0.8452, 0.3773], ["O", 0.6343, 0.607, 0.6927], ["Si", 0.9468, 0.9423, 0.2969], ["O", 0.667, 0.1842, 0.9067], ["O", 0.2205, 0.6192, 0.2077], ["O", 0.5442, 0.3857, 0.7636], ["O", 0.5108, 0.875, 0.519], ["O", 0.4079, 0.9005, 0.3189], ["Si", 0.6183, 0.8858, 0.3913], ["Si", 0.1892, 0.8797, 0.4754], ["O", 0.8503, 0.6696, 0.5312], ["Ge", 0.7896, 0.1718, 0.5903], ["Si", 0.191, 0.7442, 0.2264], ["Ge", 0.9794, 0.766, 0.7721], ["Ge", 0.7389, 0.5962, 0.2954], ["O", 0.0741, 0.3644, 0.6239], ["Ge", 0.0187, 0.7359, 0.6664], ["O", 0.5054, 0.1303, 0.3843], ["O", 0.3219, 0.4485, 0.5979], ["Si", 0.1762, 0.61, 0.7024], ["O", 0.1474, 0.1439, 0.6298], ["O", 0.3011, 0.8841, 0.4386], ["O", 0.3461, 0.8848, 0.23], ["O", 0.8067, 0.3136, 0.3921], ["O", 0.3521, 0.8824, 0.5972], ["Si", 0.9798, 0.2475, 0.7637], ["Si", 0.8263, 0.9436, 0.8139], ["O", 0.0151, 0.4877, 0.6906], ["O", 0.8979, 0.4996, 0.4834], ["O", 0.6779, 0.613, 0.3518], ["O", 0.7737, 0.3783, 0.8415], ["O", 0.617, 0.0915, 0.8212], ["O", 0.9008, 0.0884, 0.7834], ["H", 0.3275, 0.3876, 0.2442], ["H", 0.5223, 0.1661, 0.352], ["H", 0.0225, 0.7879, 0.2098], ["H", 0.4124, 0.1113, 0.2703], ["H", 0.7376, 0.2642, 0.9237], ["H", 0.7157, 0.6063, 0.8305], ["H", 0.9676, 0.0292, 0.8761], ["H", 0.6048, 0.9808, 0.9061]]}, "structure_after_r2scan": {"lattice_angstrom": [[11.0, 0.0, 0.0], [-5.5, 9.526, 0.0], [0.0, 0.0, 28.133]], "sites_fractional": [["Mo", 0.1742, 0.6487, 0.0513], ["S", 0.842, 0.316, 0.9975], ["S", 0.8418, 0.3165, 0.1071], ["Mo", 0.3404, 0.9819, 0.0519], ["S", 0.0074, 0.6488, 0.9958], ["S", 0.0074, 0.6483, 0.1062], ["Mo", 0.1746, 0.1492, 0.0514], ["S", 0.8407, 0.8159, 0.9962], ["S", 0.841, 0.8154, 0.1069], ["Mo", 0.3411, 0.4824, 0.0514], ["S", 0.0075, 0.1488, 0.9963], ["S", 0.0082, 0.1488, 0.107], ["Mo", 0.5076, 0.8156, 0.0516], ["S", 0.1746, 0.4821, 0.9959], ["S", 0.1751, 0.4826, 0.1066], ["Mo", 0.5077, 0.3154, 0.0519], ["S", 0.1747, 0.9824, 0.9961], ["S", 0.1737, 0.9824, 0.1067], ["Mo", 0.6739, 0.6494, 0.0515], ["S", 0.3416, 0.3158, 0.9961], ["S", 0.3408, 0.3158, 0.1069], ["Mo", 0.8407, 0.9822, 0.0518], ["S", 0.5078, 0.6497, 0.9959], ["S", 0.5072, 0.649, 0.1069], ["Mo", 0.6738, 0.1489, 0.0522], ["S", 0.3409, 0.8158, 0.9962], ["S", 0.3404, 0.815, 0.1069], ["Mo", 0.8407, 0.4828, 0.0515], ["S", 0.5068, 0.1483, 0.9971], ["S", 0.507, 0.1486, 0.1076], ["Mo", 0.0077, 0.8155, 0.0514], ["S", 0.6737, 0.482, 0.9962], ["S", 0.6743, 0.4829, 0.107], ["Mo", 0.0091, 0.3158, 0.0518], ["S", 0.6743, 0.9829, 0.9967], ["S", 0.6739, 0.9818, 0.1073], ["Si", 0.1921, 0.7657, 0.5772], ["O", 0.9412, 0.987, 0.3524], ["O", 0.435, 0.736, 0.2465], ["Si", 0.6611, 0.6372, 0.4042], ["O", 0.6666, 0.9217, 0.3324], ["O", 0.292, 0.3327, 0.4649], ["O", 0.6425, 0.2216, 0.4731], ["O", 0.9696, 0.2322, 0.7062], ["Ge", 0.2933, 0.4705, 0.8008], ["Ge", 0.7796, 0.3397, 0.5098], ["O", 0.1854, 0.8022, 0.5227], ["O", 0.5122, 0.2563, 0.8505], ["Ge", 0.2408, 0.0779, 0.3259], ["Si", 0.7346, 0.0373, 0.2906], ["O", 0.0154, 0.2776, 0.3651], ["O", 0.3901, 0.8457, 0.8101], ["O", 0.8628, 0.0232, 0.2673], ["Si", 0.9566, 0.3313, 0.6667], ["Si", 0.8832, 0.6416, 0.4767], ["O", 0.072, 0.7808, 0.6061], ["Si", 0.5354, 0.7433, 0.5302], ["Ge", 0.6591, 0.1693, 0.4169], ["Si", 0.1203, 0.5992, 0.3175], ["O", 0.2137, 0.9317, 0.3575], ["O", 0.2682, 0.5813, 0.6658], ["O", 0.3954, 0.2453, 0.5835], ["O", 0.2033, 0.6072, 0.7554], ["O", 0.6089, 0.005, 0.2529], ["O", 0.8616, 0.2564, 0.5368], ["O", 0.4101, 0.5482, 0.7528], ["O", 0.4066, 0.1769, 0.2988], ["O", 0.2801, 0.5903, 0.8386], ["O", 0.1808, 0.6107, 0.5811], ["O", 0.437, 0.5972, 0.5031], ["Si", 0.6427, 0.2281, 0.8538], ["O", 0.8043, 0.2638, 0.6423], ["O", 0.2222, 0.1962, 0.363], ["O", 0.7933, 0.1958, 0.3091], ["O", 0.8656, 0.9806, 0.8705], ["O", 0.965, 0.4654, 0.3242], ["O", 0.7878, 0.7631, 0.6121], ["O", 0.8717, 0.8269, 0.7987], ["Si", 0.713, 0.6155, 0.6414], ["Si", 0.2857, 0.5926, 0.2379], ["O", 0.5959, 0.5043, 0.6057], ["O", 0.0214, 0.7773, 0.4561], ["O", 0.6927, 0.3465, 0.5609], ["Si", 0.4413, 0.47, 0.4744], ["O", 0.1102, 0.028, 0.2808], ["O", 0.5306, 0.8987, 0.8905], ["Si", 0.9098, 0.4697, 0.8067], ["Ge", 0.0513, 0.1462, 0.3818], ["O", 0.5045, 0.7577, 0.5875], ["Ge", 0.1635, 0.1666, 0.483], ["O", 0.6999, 0.7917, 0.5256], ["O", 0.8648, 0.0681, 0.6016], ["Si", 0.2135, 0.5078, 0.6136], ["O", 0.2102, 0.5396, 0.289], ["O", 0.1148, 0.2118, 0.536], ["Ge", 0.2153, 0.6999, 0.8086], ["O", 0.1428, 0.3189, 0.7816], ["O", 0.6795, 0.7918, 0.4098], ["O", 0.0489, 0.5738, 0.8379], ["Si", 0.8253, 0.7904, 0.5557], ["O", 0.4578, 0.8209, 0.3955], ["O", 0.9214, 0.3466, 0.7791], ["O", 0.0264, 0.1131, 0.442], ["O", 0.1858, 0.6735, 0.367], ["O", 0.8799, 0.5753, 0.7736], ["O", 0.6555, 0.8781, 0.8113], ["O", 0.9736, 0.9349, 0.5516], ["O", 0.5052, 0.5233, 0.4219], ["O", 0.3734, 0.3378, 0.6813], ["Ge", 0.5241, 0.4057, 0.8236], ["O", 0.7656, 0.6156, 0.4382], ["O", 0.6069, 0.0524, 0.5897], ["O", 0.2162, 0.0412, 0.4849], ["O", 0.3046, 0.4742, 0.2103], ["O", 0.3644, 0.3931, 0.838], ["O", 0.6563, 0.5579, 0.8508], ["O", 0.0667, 0.8, 0.1992], ["O", 0.1056, 0.7079, 0.281], ["O", 0.9748, 0.8191, 0.7111], ["Si", 0.4474, 0.8846, 0.2634], ["O", 0.8406, 0.5861, 0.6545], ["O", 0.7075, 0.0407, 0.4168], ["Si", 0.4905, 0.898, 0.5742], ["Ge", 0.0245, 0.093, 0.5814], ["Si", 0.8953, 0.3116, 0.3479], ["O", 0.1622, 0.7463, 0.6883], ["Ge", 0.5551, 0.3792, 0.5621], ["Ge", 0.308, 0.2992, 0.6234], ["Si", 0.5456, 0.9241, 0.8329], ["O", 0.5428, 0.4305, 0.5049], ["O", 0.1385, 0.8131, 0.7952], ["Ge", 0.4889, 0.4729, 0.7192], ["O", 0.8693, 0.7904, 0.2818], ["Ge", 0.3191, 0.8522, 0.3763], ["O", 0.629, 0.6116, 0.6893], ["Si", 0.9442, 0.9545, 0.2959], ["O", 0.6661, 0.1892, 0.9083], ["O", 0.1917, 0.6398, 0.205], ["O", 0.5483, 0.397, 0.7619], ["O", 0.5025, 0.8703, 0.5165], ["O", 0.4006, 0.8899, 0.3163], ["Si", 0.6243, 0.8913, 0.3886], ["Si", 0.1806, 0.8802, 0.4746], ["O", 0.8451, 0.6693, 0.5301], ["Ge", 0.7848, 0.168, 0.5904], ["Si", 0.1715, 0.7656, 0.2288], ["Ge", 0.9731, 0.7628, 0.7702], ["Ge", 0.7565, 0.605, 0.2941], ["O", 0.065, 0.3621, 0.6228], ["Ge", 0.0083, 0.7322, 0.6644], ["O", 0.5034, 0.1107, 0.3842], ["O", 0.3142, 0.4484, 0.5961], ["Si", 0.1663, 0.6064, 0.7008], ["O", 0.1439, 0.1447, 0.6285], ["O", 0.2939, 0.8862, 0.4372], ["O", 0.3315, 0.9026, 0.2307], ["O", 0.7985, 0.316, 0.3903], ["O", 0.3472, 0.8807, 0.5955], ["Si", 0.9826, 0.2452, 0.7636], ["Si", 0.8247, 0.9423, 0.8142], ["O", 0.0053, 0.4823, 0.6907], ["O", 0.8939, 0.4989, 0.4827], ["O", 0.6849, 0.6097, 0.3496], ["O", 0.7804, 0.3775, 0.8422], ["O", 0.6162, 0.0936, 0.8227], ["O", 0.9013, 0.0864, 0.7837], ["H", 0.2906, 0.3943, 0.2285], ["H", 0.5166, 0.1597, 0.3541], ["H", 0.0002, 0.809, 0.2194], ["H", 0.4116, 0.1266, 0.2714], ["H", 0.7488, 0.2635, 0.9232], ["H", 0.7131, 0.6314, 0.8283], ["H", 0.9637, 0.0196, 0.8774], ["H", 0.5989, 0.9812, 0.9074]]}, "definitions": "The barrier for holes is the channel's valence edge less the insulator's, and that for electrons is the insulator's conduction edge less the channel's. By our own rule, the glass's valence edge passes over one filled level for every 20 anions, which in oxides usually puts it 0.2 to 0.7 eV under the highest, and with nitrogen can put it further. Its conduction edge passes over up to as many empty levels that are spread over fewer than ten atoms.", "run_times": ["r²SCAN and HSE06 on the channel in our DFT code, 2 runs (3 to 12 atoms): 8 to 30 s each on 16 vCPUs (AMD EPYC, Intel Xeon).", "melt, quench and vibrations of the glass with PET-MAD, 6 runs (114 atoms): 1,279 to 2,424 s each on 4 vCPUs (AMD EPYC, Intel Xeon).", "r²SCAN relaxation of the glass in our DFT code, 6 runs (114 atoms): 92 to 279 s each on 16 vCPUs (AMD EPYC, Intel Xeon).", "levels of the glass in our DFT code, once with HSE06 and twice with dielectric-dependent PBE0, 6 runs (114 atoms): 265 to 495 s each on 16 vCPUs (AMD EPYC, Intel Xeon).", "melt and quench of the film with PET-MAD, 16 runs (138 atoms): 881 to 2,428 s each on 4 vCPUs (AMD EPYC, Intel Xeon).", "relaxation of the sheet on the film with PET-MAD and D3, 16 runs (174 atoms): 375 to 649 s each on 4 vCPUs (AMD EPYC, Intel Xeon).", "r²SCAN+rVV10 relaxation of the stack in our DFT code, 16 runs (174 atoms): 62 to 186 s each on 16 vCPUs (AMD EPYC, Intel Xeon)."]}